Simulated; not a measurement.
{"formula": "HoIr", "space_group": "Pm-3m", "property": "Bader charges", "method": {"name": "r²SCAN, with Bader's analysis of the density", "program": "our DFT code", "known_error": "In our tests on ten compounds of lanthanides with 4f in the core, our DFT code's charge on the lanthanide was 0.03 to 0.08 e higher than VASP's, and no other element's differed by more."}, "notes": ["A Bader charge is not an oxidation state: in a salt it's usually smaller, and in an alloy it also counts how the atoms share the space.", "Our own script averages the atoms' charges, and gives any maximum of the density on a bond between two like atoms of a non-metal or metalloid to those atoms.", "Electrons between the atoms, as in an electride, count as an atom's unless the density has a maximum there.", "The values leave out spin–orbit coupling.", "The remaining notes are on the crystal's structure and ground state.", "Ho is calculated as trivalent, with its 4f electrons held in the core, so their moment and levels are left out. Its PAW file is pslibrary's, regenerated with an added f projector that was set by agreement with VASP.", "The ground state's values with spin–orbit coupling are our DFT code's without it, plus the changes that VASP finds in r²SCAN, since our DFT code can't add it with our PAW files that hold 4f electrons in the core."], "caution": "The crystal's structure or ground state is in some doubt; see the notes after the results.", "structure": {"cell": {"a": 3.387}, "sites": [["Ho", "1a", 0, 0, 0], ["Ir", "1b", 0.5, 0.5, 0.5]], "relaxed_in": "r²SCAN", "starting_structure": "a measured one from the Crystallography Open Database"}, "values": {"mean_charges_e": {"Ho": 1.58, "Ir": -1.58}, "mean_basin_volumes_Å3": {"Ho": 14.2, "Ir": 24.6}}, "ground_state": {"method": "r²SCAN", "program": "our DFT code", "energy_above_hull_meV_per_atom": 0, "magnetic_order_without_4f_moments": "antiferromagnetic", "kind_of_order_is_decided_in_this_method": false}, "notes_on_the_results": {"notes": ["The remaining notes are on the crystal's structure and ground state.", "The magnetic order is undecided, since the lowest states are too close to rank with confidence. DFT often gives a metal weak moments, outside its 4f shells, that the real one lacks, so this one's may not be real.", "In its magnetic order, a distortion strains the crystal by up to 1.0%, which is averaged out in the structure that is given."]}, "run_times": {"this_property": ["Our DFT code, r²SCAN single point with Bader charges (4 atoms, 2,744 k-points, spin-polarised): 38 s on 4 vCPUs (AMD EPYC)."]}}